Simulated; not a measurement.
{"property": "adsorption energy", "adsorbate": "tBuNH2", "adsorbate_name": "tert-butylamine", "adsorbate_formula": "C4H11N", "surface": "bare Cu(111)", "series": ["Adsorption of ammonia and the primary amines, RNH2, on bare Cu(111), changing the group R", "Adsorption of tBuNH2 on the close-packed faces of bare metals, changing the metal", "Adsorption of tBuNH2 on the metals, nitrides and oxides that meet in selective deposition, changing the surface"], "definition": "The energy of the slab with one adsorbate, less those of the relaxed clean slab and the free adsorbate, so that a negative one means binding. It has no zero-point, thermal or spin–orbit term.", "method": "Plane-wave PAW DFT, with a dipole correction and Gaussian smearing of 0.2 eV, extrapolated to none. r²SCAN+rVV10 relaxed the slabs at a cutoff of 570 eV with a shifted 2×2 mesh, and their energies are single points with a shifted 4×4 mesh. rev-vdW-DF2 and vdW-DF2 each relaxed the lowest structure and its references again, with no search of its own (so a looser form may be lower in it) and with the slab scaled to its own lattice, at 510 eV (570 for vdW-DF2). The free adsorbate is in a box, at Γ with 0.01 eV of smearing, relaxed from a conformer that the learned potential OrbMol chose. The DFT code's cutoffs are the middle of a smooth edge, and its single points have its search for lower electronic states. The slab's runs have no spin.", "slab": "The slab was cut from the bulk crystal, with 4 atomic layers. The lowest 2 are held at the bulk's places. Its cell has 64 Cu, and one adsorbate on one side, which is 1.14 per nm².", "search": "The learned potential PET-MAD with D3 and another learned potential proposed poses from 240 starts and 48 further moves. DFT took a few steps in 7 trials, and went on to relax 2. The search was for the whole molecule, and didn't look for its reactions, whose products may lie much lower. Starts were put in contact, so a barrier may lie between the gas and a structure here.", "known_errors": "Against 16 measured energies of NH₃ and small organic molecules on Cu, Ag, Au and Pt, r²SCAN+rVV10 failed our check. It missed them by 0.22 eV on average (31% of their mean), always binding too strongly, and changes between like cases by 0.22 eV (42%). The other methods' errors in the energies were 11% in rev-vdW-DF2, 34% in vdW-DF2 and 55% in RPBE (4 cases). Against the RPA on its own structures, on Cu, Ru, Mo and TiN, r²SCAN+rVV10 bound molecules more strongly by 0.42 eV on average (44%, in 38 cases), and atoms and radicals by 0.45 eV (12%, in 17). rev-vdW-DF2 did so by 21% and 13%. In 70 random cases, two searches that were at least as thorough as this one differed by over 0.05 eV in five (by up to 1.2 eV, or about 50%), and in a sixth only one of them found a minimum with the molecule whole. So a lower structure is missed in a few per cent or more. In 25 cases, 1.3 to 2 times the area moved the energy by 0.02 eV on average (1%), and 0.19 at most. On ten metallic faces two more held layers moved CO's and O's energies by 0.06 eV on average (2%), and by 0.13 at most.", "adsorption_energy_eV": {"r²SCAN+rVV10": -1.1, "rev-vdW-DF2": -0.91, "vdW-DF2": -0.67}, "agreement": "The 3 functionals agree on the sign. They span 0.43 eV, or 39% of r²SCAN+rVV10's value.", "log10_of_the_desorption_rate_per_s": {"about": "Only an estimate, which takes the binding energy for the barrier. Its prefactor of 1e16 per second is assumed, and could be off by two or three powers of ten. Each 0.1 eV of error in the energy is about another, and r²SCAN+rVV10 mostly binds too strongly, so the true rate is probably higher, and may lie outside the range. A reaction may come first.", "150 °C": {"r²SCAN+rVV10": 3, "range_over_the_functionals": [3, 8]}, "300 °C": {"r²SCAN+rVV10": 6, "range_over_the_functionals": [6, 10]}}, "in_r²SCAN+rVV10": {"geometry": {"about": "A bond here is a distance within 0.4 Å of the sum of two covalent radii, or 0.3 Å with H.", "binding": "Its N is bonded to 1 Cu of the surface.", "bonds_to_the_surface": {"adsorbate N (which had bonds to 1 C and 2 H) to surface Cu": {"ang": [2.1], "bond_index_ICOBI": [0.2]}}, "height_of_its_lowest_N_over_the_outermost_Cu_ang": 2.26, "its_most_changed_bonds_free_and_adsorbed_ang": {"C–N": [[1.473, 1.497]]}, "angles_free_and_adsorbed_deg": {"at its bonded N": [[106.1, 109.6, 109.6], [105.1, 108.4, 108.4]]}, "largest_move_in_the_slab_but_for_H_ang": {"Cu": 0.19}, "shortest_distance_to_its_periodic_images_ang": 5.76}, "parts_of_the_energy_eV": {"straining_the_slab": 0.09, "straining_the_adsorbate": 0.04, "between_its_periodic_images_without_the_slab": 0.0, "joining_the_two_in_those_shapes": -1.23}, "rVV10's_term_within_the_whole_eV": -0.42, "bader_charges_e": {"net_on_the_adsorbate's_atoms": 0.08, "at_its_closest_bonds_before_and_after": {"adsorbate N (which had bonds to 1 C and 2 H)": [-1.03, -1.05], "surface Cu": [-0.03, 0.17]}}, "dipole_of_the_free_adsorbate_debye": 1.21, "work_function_clean_and_covered_eV": [4.93, 3.57], "d_band_centre_of_the_clean_site_from_the_fermi_level_eV": {"Cu": -2.6}, "structure": {"about": "In Å, from the slab's nearest atom, with z along the outward normal.", "cell_ang": [[10.07, 0.0, 0.0], [-5.035, 8.721, 0.0], [0.0, 0.0, 27.0]], "adsorbate": ["C 1.96 0.36 3.06", "C 0.61 -0.33 3.19", "C 0.75 -1.84 3.07", "C -0.05 0.04 4.52", "N -0.28 0.15 2.08", "H 2.46 0.06 2.13", "H 1.86 1.44 3.06", "H 2.61 0.07 3.89", "H 1.34 -2.23 3.90", "H -0.23 -2.34 3.08", "H 1.26 -2.11 2.14", "H -0.17 1.12 4.61", "H 0.57 -0.30 5.36", "H -1.03 -0.43 4.61", "H -1.20 -0.27 2.20", "H -0.42 1.15 2.20"], "nearest_atoms_of_the_slab": ["Cu 0.00 0.00 0.00", "Cu 2.53 0.00 -0.21", "Cu 1.26 -2.19 -0.20", "Cu -1.28 2.21 -0.22", "Cu -2.56 0.00 -0.22", "Cu -1.29 -2.19 -0.21", "Cu 1.25 2.21 -0.21", "Cu 3.77 2.19 -0.19", "Cu 3.77 -2.18 -0.19", "Cu 5.02 0.01 -0.18", "Cu 2.50 -4.36 -0.18", "Cu -0.01 -4.36 -0.19"]}}, "as_the_other_functionals_relaxed_it": {"rev-vdW-DF2": {"lattice_longer_by_percent": 1.3, "bond_from_its_N_to_Cu_ang": 2.13}, "vdW-DF2": {"lattice_longer_by_percent": 5.4, "bond_from_its_N_to_Cu_ang": 2.27}}, "orbital_levels_from_the_vacuum_eV": {"about": "An empty level within 1.2 eV of the vacuum is left out.", "r²SCAN+rVV10": {"free_adsorbate": {"highest_filled": -5.71}}}, "runs_below": "They are those on the slab with its adsorbate, and any that ran out of memory. The references' had like inputs, and are left out with their warnings. The first steps were stopped after six on purpose, which the DFT code can call a failure.", "run_times": ["relaxations with a learned potential, and not DFT (80 atoms): 19 s on one shared H100.", "search for poses with the learned potential PET-MAD-S 1.6.0 and D3 (80 atoms): 799 s on 16 vCPUs (Intel Xeon).", "r²SCAN+rVV10 first steps from several poses in the DFT code, 2 runs (80 atoms): 609 to 1,001 s each on 8 vCPUs (AMD EPYC, Intel Xeon).", "r²SCAN+rVV10 relaxation, 2 runs (80 atoms): 69 to 535 s each on 8 vCPUs (AMD EPYC).", "r²SCAN+rVV10 single point (80 atoms): 496 s on 16 vCPUs (AMD EPYC).", "rev-vdW-DF2 relaxation (80 atoms): 170 s on 8 vCPUs (AMD EPYC).", "rev-vdW-DF2 single point (80 atoms): 90 s on 16 vCPUs (AMD EPYC).", "vdW-DF2 relaxation (80 atoms): 729 s on 8 vCPUs (AMD EPYC).", "vdW-DF2 single point (80 atoms): 113 s on 16 vCPUs (AMD EPYC)."]}